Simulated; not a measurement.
{"formula": "SnH3F9", "space_group": "Cc", "property": "Bader charges", "method": {"name": "r²SCAN+rVV10, with Bader's analysis of the density", "program": "our DFT code", "known_error": "In our tests on over 100 crystals, our DFT code's and VASP's mean charges of an element differed by 0.01 e in the median, and by about 0.3 e at most, in perchlorates, where our DFT code's match a calculation with all the electrons."}, "notes": ["Sites are numbered by element in the order of the structure's list, and are given only where an element's atoms differ by 0.05 e or more.", "A Bader charge is not an oxidation state: in a salt it's usually smaller, and in an alloy it also counts how the atoms share the space.", "Our own script averages the atoms' charges, and gives any maximum of the density on a bond between two like atoms of a non-metal or metalloid to those atoms.", "The values leave out spin–orbit coupling.", "The remaining notes are on the crystal's structure and ground state.", "The gap of a halide in r²SCAN+rVV10 is typically 25 to 35% too narrow, by our tests."], "values": {"mean_charges_e": {"Sn": 2.85, "H": 0.76, "F": -0.57}, "charges_of_unlike_sites_e": {"F1": -0.72, "F2": -0.75, "F3": -0.75, "F4": -0.72, "F5": -0.01, "F6": -0.01, "F7": -0.75, "F8": -0.68, "F9": -0.73}, "mean_basin_volumes_Å3": {"Sn": 9.3, "H": 0.9, "F": 14.8}}, "structure": {"cell": {"a": 12.511, "b": 7.605, "c": 7.278, "beta": 121.77}, "sites": [["Sn", "4a", 0, 0.2231, 0], ["H", "4a", 0.0174, 0.4501, 0.6845], ["H", "4a", 0.0568, 0.1218, 0.4222], ["H", "4a", 0.2662, 0.3311, 0.1265], ["F", "4a", 0.0194, 0.0392, 0.5287], ["F", "4a", 0.0696, 0.4764, 0.1345], ["F", "4a", 0.0908, 0.1897, 0.3384], ["F", "4a", 0.1648, 0.2105, 0.0309], ["F", "4a", 0.2737, 0.2705, 0.7855], ["F", "4a", 0.283, 0.087, 0.8023], ["F", "4a", 0.3385, 0.4119, 0.2021], ["F", "4a", 0.3575, 0.2171, 0.5133], ["F", "4a", 0.4534, 0.1357, 0.2353]], "relaxed_in": "r²SCAN+rVV10", "starting_structure": "a calculated one from the Alexandria database"}, "ground_state": {"method": "r²SCAN+rVV10", "program": "our DFT code", "energy_above_hull_meV_per_atom": 36, "magnetic_order": "none"}, "run_times": {"this_property": ["Our DFT code, r²SCAN+rVV10 single point with Bader charges (26 atoms, 5×5×5 k-mesh): 27 s on 16 vCPUs (Intel Xeon)."]}}